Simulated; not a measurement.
{"formula": "Gd3AlCrS7", "space_group": "P1", "property": "band gap", "method": {"name": "HSE06, without phonons or spin–orbit coupling", "program": "dft", "known_error": "In our tests on 44 magnetic insulators of 3d metals, HSE06 missed the measured gap, mostly an edge of absorption, by 0.7 eV on average, and was usually too wide."}, "notes": ["The least direct gap is taken within one spin.", "HSE06's band edges were sought on its k-mesh, at points where the ground state's bands lie at or near their edges, and where its own levels pointed to a narrower gap. So a place that symmetry doesn't fix is usually taken from those bands, and is only rough.", "HSE06 can open a false gap in a magnetic chalcogenide, pnictide or intermetallic compound of V, Cr, Fe, Co or Ni that is really a metal, or make a real gap far too wide: in one of our tests three times the measured one.", "HSE06 with spin–orbit coupling isn't set up here for magnets.", "Coordinates of k are in the reciprocal axes of the conventional cell.", "The remaining notes are on the crystal's structure and ground state.", "r²SCAN can choose the wrong magnetic order, or give one to a crystal that really has none.", "r²SCAN puts the magnetic metals Cr, Fe and Co too low in energy beside many of their compounds, so this crystal's energy above the hull may be too high."], "caution": "The crystal's structure or ground state is in some doubt; see the notes after the results.", "structure": {"cell": {"a": 6.152, "b": 9.715, "c": 9.724, "alpha": 119.65, "beta": 90.39, "gamma": 90.67}, "sites": [["Gd", "1a", 0, 0, 0], ["Gd", "1a", 0.0016, 0.3937, 0.9198], ["Gd", "1a", 0.0043, 0.467, 0.3915], ["Gd", "1a", 0.4991, 0.8487, 0.6201], ["Gd", "1a", 0.5025, 0.7726, 0.1497], ["Gd", "1a", 0.5049, 0.2437, 0.5439], ["Al", "1a", 0.4249, 0.2885, 0.1029], ["Al", "1a", 0.9251, 0.9563, 0.4381], ["Cr", "1a", 0.3257, 0.6232, 0.7759], ["Cr", "1a", 0.8252, 0.6262, 0.774], ["S", "1a", 0.06, 0.7206, 0.012], ["S", "1a", 0.0844, 0.7536, 0.6733], ["S", "1a", 0.102, 0.3841, 0.6348], ["S", "1a", 0.2696, 0.1433, 0.8634], ["S", "1a", 0.2734, 0.1956, 0.2507], ["S", "1a", 0.2749, 0.5281, 0.197], ["S", "1a", 0.2873, 0.9531, 0.4358], ["S", "1a", 0.5611, 0.8621, 0.9115], ["S", "1a", 0.5828, 0.4864, 0.8681], ["S", "1a", 0.602, 0.5213, 0.5353], ["S", "1a", 0.7698, 0.7171, 0.3478], ["S", "1a", 0.7734, 0.0522, 0.2929], ["S", "1a", 0.7751, 0.1006, 0.6777], ["S", "1a", 0.7872, 0.2871, 0.1024]], "relaxed_in": "r²SCAN", "starting_structure": "a calculated one from the Open Quantum Materials Database"}, "values": {"band_gap_eV": 1.85, "gap_type": "indirect", "valence_top_at": "zone-boundary point k = (0.5, 0, 0)", "conduction_bottom_at": "zone-boundary point k = (0.5, −0.5, 0.5)", "least_direct_gap_eV": 1.93, "least_direct_gap_at": "near k = (0.47, −0.4, 0.11)", "band_gap_with_spin_orbit_eV": null}, "ground_state": {"method": "r²SCAN", "program": "dft", "energy_above_hull_meV_per_atom": 4, "band_gap_eV": 0.51, "magnetic_order": "ferrimagnetic", "kind_of_order_is_decided_in_this_method": false}, "notes_on_the_results": {"notes": ["Both edges belong to the majority spin.", "The remaining notes are on the crystal's structure and ground state.", "The crystal's relaxation began in space group P6_3 with 24 atoms in the primitive cell, and didn't keep that symmetry.", "The magnetic order is undecided, since the runs disagree on how the lowest states rank.", "Against the structure on which the magnetic orders were first compared, the lowest one's relaxation strains the crystal by up to 1.2% and shifts atoms by up to 0.14 Å."]}, "run_times": {"this_property": ["HSE06 single point with band energies (24 atoms, 24 k-points, bands at 8 k-points, spin-polarised): 3.1 min on 32 vCPUs (AMD EPYC)."]}}